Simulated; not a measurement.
{"formula": "Ca2SiB2O7", "space_group": "P-42_1m", "property": "Raman spectrum", "method": {"name": "harmonic modes at Γ, from force constants, Born charges and Raman tensors by perturbation theory in r²SCAN, with Placzek's formula for a powder's areas at 532 nm and 300 K, off resonance", "program": "The DFT code, with our own scripts for the modes, their symmetries and their areas", "known_error": "In our tests on 40 insulators, half of 110 measured Raman lines were met within 1.4%, and nine in ten within 7%; the line of largest area was the one that is measured strongest in 8 of 10 crystals (whose spectra we took from memory), and no efficiency was set against a measured one."}, "notes": ["Strongest means of largest area. Widths aren't calculated, and a narrow line may stand taller.", "Only a few kinds of bond are examined in naming a mode's motion, so it may also stretch others.", "The remaining notes are on the crystal's structure and ground state.", "The gap in r²SCAN is typically 20 to 30% too narrow, by our tests."], "caution": "Some of these results are doubtful; see the notes after them.", "values": {"lines_allowed_by_symmetry": 45, "strongest_line_cm-1": 929, "strongest_line_percent_of_area": 20, "strongest_line_efficiency_1e-9_per_cm_per_sr": 9.6, "total_efficiency_1e-9_per_cm_per_sr": 49, "lines": [{"frequency_cm-1": 154, "symmetry": "B1", "area_percent_of_strongest": 5, "kinetic_energy_and_motion": "Ca 88%"}, {"frequency_cm-1": 156, "symmetry": "E", "area_percent_of_strongest": "<1", "kinetic_energy_and_motion": "O 47%, Ca 43%"}, {"frequency_cm-1": 208, "symmetry": "A1", "area_percent_of_strongest": 5, "kinetic_energy_and_motion": "Ca 97%"}, {"frequency_cm-1": 213, "symmetry": "E", "area_percent_of_strongest": "<1", "kinetic_energy_and_motion": "Ca 66%, O 25%"}, {"frequency_cm-1": 228, "symmetry": "E", "area_percent_of_strongest": 6, "kinetic_energy_and_motion": "Ca 64%, O 28%"}, {"frequency_cm-1": 232, "symmetry": "A1", "area_percent_of_strongest": "<1", "kinetic_energy_and_motion": "Ca 51%, O 42%"}, {"frequency_cm-1": 233, "symmetry": "B1", "area_percent_of_strongest": 2, "kinetic_energy_and_motion": "O 77%, Si 20%; bends B₂O₇ groups"}, {"frequency_cm-1": 259, "symmetry": "B2", "area_percent_of_strongest": "<1", "kinetic_energy_and_motion": "Ca 57%, O 35%"}, {"frequency_cm-1": 271, "symmetry": "E", "area_percent_of_strongest": 3, "kinetic_energy_and_motion": "O 69%, Ca 15%"}, {"frequency_cm-1": 280, "symmetry": "B1", "area_percent_of_strongest": 3, "kinetic_energy_and_motion": "O 54%, Si 24%"}, {"frequency_cm-1": 294, "symmetry": "E", "area_percent_of_strongest": 1, "kinetic_energy_and_motion": "O 79%"}, {"frequency_cm-1": 301, "symmetry": "E", "area_percent_of_strongest": 8, "kinetic_energy_and_motion": "Ca 59%, O 35%"}, {"frequency_cm-1": 311, "symmetry": "A1", "area_percent_of_strongest": 12, "kinetic_energy_and_motion": "O 62%, Ca 23%, B 15%; shifts B₂O₇ groups"}, {"frequency_cm-1": 340, "symmetry": "B2", "area_percent_of_strongest": 10, "kinetic_energy_and_motion": "Ca 79%, O 16%"}, {"frequency_cm-1": 357, "symmetry": "E", "area_percent_of_strongest": 68, "kinetic_energy_and_motion": "O 85%"}, {"frequency_cm-1": 366, "symmetry": "A1", "area_percent_of_strongest": 11, "kinetic_energy_and_motion": "O 86%; bends B₂O₇ groups"}, {"frequency_cm-1": 368, "symmetry": "B2", "area_percent_of_strongest": 6, "kinetic_energy_and_motion": "O 72%, Ca 19%; bends B₂O₇ groups"}, {"frequency_cm-1": 375, "symmetry": "A1", "area_percent_of_strongest": "<1", "kinetic_energy_and_motion": "O 83%; bends B₂O₇ groups"}, {"frequency_cm-1": 395, "symmetry": "E", "area_percent_of_strongest": 36, "kinetic_energy_and_motion": "O 79%; bends B₂O₇ groups"}, {"frequency_cm-1": 405, "symmetry": "B2", "area_percent_of_strongest": 12, "kinetic_energy_and_motion": "O 56%, Si 27%; bends B₂O₇ groups"}, {"frequency_cm-1": 427, "symmetry": "B1", "area_percent_of_strongest": 11, "kinetic_energy_and_motion": "O 97%; bends B₂O₇ groups"}, {"frequency_cm-1": 432, "symmetry": "E", "area_percent_of_strongest": 13, "kinetic_energy_and_motion": "O 73%, Si 24%; bends B₂O₇ groups"}, {"frequency_cm-1": 448, "symmetry": "E", "area_percent_of_strongest": 4, "kinetic_energy_and_motion": "O 71%, B 17%"}, {"frequency_cm-1": 487, "symmetry": "B2", "area_percent_of_strongest": 8, "kinetic_energy_and_motion": "O 87%; bends B₂O₇ groups"}, {"frequency_cm-1": 537, "symmetry": "E", "area_percent_of_strongest": "<1", "kinetic_energy_and_motion": "O 79%; bends B₂O₇ groups"}, {"frequency_cm-1": 575, "symmetry": "A1", "area_percent_of_strongest": 41, "kinetic_energy_and_motion": "O 97%; bends B₂O₇ groups"}, {"frequency_cm-1": 600, "symmetry": "B1", "area_percent_of_strongest": 5, "kinetic_energy_and_motion": "O 86%"}, {"frequency_cm-1": 621, "symmetry": "E", "area_percent_of_strongest": "<1", "kinetic_energy_and_motion": "O 66%, B 24%"}, {"frequency_cm-1": 627, "symmetry": "B2", "area_percent_of_strongest": "<1", "kinetic_energy_and_motion": "O 84%; bends B₂O₇ groups"}, {"frequency_cm-1": 648, "symmetry": "E", "area_percent_of_strongest": "<1", "kinetic_energy_and_motion": "B 54%, O 42%; bends B₂O₇ groups"}, {"frequency_cm-1": 648, "symmetry": "B1", "area_percent_of_strongest": 10, "kinetic_energy_and_motion": "B 75%, O 25%"}, {"frequency_cm-1": 735, "symmetry": "E", "area_percent_of_strongest": 6, "kinetic_energy_and_motion": "O 56%, B 44%; bends B₂O₇ groups"}, {"frequency_cm-1": 759, "symmetry": "A1", "area_percent_of_strongest": 21, "kinetic_energy_and_motion": "O 89%; stretches B–O symmetrically"}, {"frequency_cm-1": 769, "symmetry": "B2", "area_percent_of_strongest": "<1", "kinetic_energy_and_motion": "O 91%; stretches B–O symmetrically"}, {"frequency_cm-1": 865, "symmetry": "B1", "area_percent_of_strongest": "<1", "kinetic_energy_and_motion": "O 55%, Si 40%; stretches Si–O"}, {"frequency_cm-1": 866, "symmetry": "A1", "area_percent_of_strongest": 74, "kinetic_energy_and_motion": "O 58%, B 42%; bends B₂O₇ groups"}, {"frequency_cm-1": 871, "symmetry": "E", "area_percent_of_strongest": "<1", "kinetic_energy_and_motion": "O 73%, Si 21%; stretches Si–O"}, {"frequency_cm-1": 911, "symmetry": "B2", "area_percent_of_strongest": 3, "kinetic_energy_and_motion": "O 55%, B 35%; stretches B–O"}, {"frequency_cm-1": 912, "symmetry": "E", "area_percent_of_strongest": 9, "kinetic_energy_and_motion": "O 47%, Si 43%; stretches Si–O"}, {"frequency_cm-1": 929, "symmetry": "A1", "area_percent_of_strongest": 100, "kinetic_energy_and_motion": "O 54%, B 46%; stretches B–O"}, {"frequency_cm-1": 952, "symmetry": "B2", "area_percent_of_strongest": 3, "kinetic_energy_and_motion": "B 51%, O 32%, Si 17%"}, {"frequency_cm-1": 1089, "symmetry": "E", "area_percent_of_strongest": "<1", "kinetic_energy_and_motion": "O 68%, B 17%; stretches B–O antisymmetrically"}, {"frequency_cm-1": 1139, "symmetry": "E", "area_percent_of_strongest": "<1", "kinetic_energy_and_motion": "B 68%, O 31%; stretches B–O antisymmetrically"}, {"frequency_cm-1": 1190, "symmetry": "A1", "area_percent_of_strongest": 10, "kinetic_energy_and_motion": "B 72%, O 28%; stretches B–O"}, {"frequency_cm-1": 1214, "symmetry": "B2", "area_percent_of_strongest": "<1", "kinetic_energy_and_motion": "B 71%, O 26%; stretches B–O"}], "optical_modes_by_where_symmetry_allows_them": {"Raman": "10A1 + 7B1", "Raman and infrared": "10B2 + 18E", "neither Raman nor infrared": "6A2"}, "mean_electronic_permittivity": 2.99}, "structure": {"cell": {"a": 7.103, "c": 4.806}, "sites": [["Ca", "4e", 0.1604, 0.6604, 0.4895], ["Si", "2a", 0, 0, 0], ["B", "4e", 0.3671, 0.8671, 0.0381], ["O", "2c", 0, 0.5, 0.8413], ["O", "4e", 0.3559, 0.8559, 0.7513], ["O", "8f", 0.0788, 0.1763, 0.813]], "relaxed_in": "r²SCAN", "starting_structure": "a measured one from the Crystallography Open Database"}, "ground_state": {"method": "r²SCAN", "program": "dft", "energy_above_hull_meV_per_atom": 0, "magnetic_order": "none"}, "notes_on_the_results": {"notes": ["The line at 866 cm⁻¹ is 74% as strong as the strongest, so the calculation's error could make them change places.", "In the vibration at 929 cm⁻¹, with the largest move of an atom taken as 0.1 Å, the first-order changes of length include −0.08 to +0.09 Å for B–O (1.38 to 1.58 Å long, and changing most at 1.58), −0.06 Å for Si–O (1.64 Å long) and 0.00 to +0.03 Å for Ca–O (2.33 to 2.58 Å long, and changing most at 2.36).", "For the three strongest lines, the sites with at least 15% of the kinetic energy are: B (46%) and O3 (44%) in the A1 line at 929 cm⁻¹; O3 (56%) and B (42%) in the A1 line at 866 cm⁻¹; O3 (54%) and O2 (29%) in the E line at 357 cm⁻¹. An element's sites are numbered in the structure's order.", "Polar modes are given at their transverse frequencies, with only the Raman area that is scattered within about 15 cm⁻¹ of those. Their longitudinal and oblique waves scatter at other frequencies, up to 1343 cm⁻¹, and are left out of the lines, the total and the shares.", "A separate calculation of its harmonic spectrum, by frozen waves, found no imaginary mode at its own wavevectors."]}, "run_times": {"this_property": ["r²SCAN DFPT Γ-point phonons, permittivity and Born charges with their ground state (24 atoms, 48 k-points, further k-points of its own for the field's response): 52 s on 16 vCPUs (AMD EPYC).", "r²SCAN DFPT Raman tensors and χ⁽²⁾ with their ground state (24 atoms, 36 k-points, further k-points of its own for the field's response): 45 s on 16 vCPUs (AMD EPYC).", "Together these used 26 vCPU-minutes."]}}